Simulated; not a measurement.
{"material": "amorphous Si₆₃Sr₂₁K₁₆ oxide", "nominal_atomic_percent": {"K": 6.27, "O": 60.78, "Si": 24.71, "Sr": 8.24}, "how_its_cells_were_made": "The learned potential PET-MAD-S 1.6 cooled 6 melts of about 98 atoms (starting temperature 3800 to 4300 K) at 84 to 95 K/ps, with its pressure corrected to DFT's, to 45% of their starting temperature, and then to 300 K in a few ps. VASP, in r²SCAN+rVV10 without spin, then relaxed each glass's atoms and volume at 0 K. Springs kept the hot anions from pairing. So fast a quench leaves more disorder than a real glass has, and the composition may really crystallise or unmix.", "cell": "Number 4 of 6. One cell's values scatter about the glass's.", "atoms_in_the_cell": {"K": 6, "O": 59, "Si": 24, "Sr": 8}, "structure": {"method": "A learned potential's quench, last relaxed in r²SCAN+rVV10 by our DFT code.", "cubic_cell_side_angstrom": 11.361, "positions_angstrom": {"K": [[4.11, 6.09, 5.54], [7.52, 9.0, 7.12], [3.76, 10.54, 0.57], [1.35, 8.27, 4.4], [5.29, 1.55, 8.86], [8.37, 10.72, 2.78]], "O": [[6.28, 4.81, 5.18], [1.75, 5.27, 8.55], [0.14, 6.03, 0.66], [1.95, 3.26, 6.89], [1.23, 10.63, 0.99], [4.19, 4.31, 7.72], [10.32, 3.17, 3.15], [10.69, 10.97, 6.63], [7.21, 1.81, 7.05], [2.71, 2.38, 4.71], [3.98, 1.6, 11.23], [11.24, 6.28, 3.4], [1.27, 1.77, 11.3], [1.59, 1.44, 2.47], [7.04, 7.75, 2.9], [2.9, 8.33, 8.95], [8.02, 5.3, 3.17], [6.13, 11.19, 4.41], [3.43, 0.77, 6.3], [10.54, 0.91, 1.25], [8.43, 3.4, 4.89], [4.0, 9.72, 5.21], [8.76, 5.92, 5.61], [0.46, 7.46, 8.58], [2.69, 3.84, 0.66], [4.82, 7.23, 1.49], [4.77, 5.99, 10.58], [9.52, 1.0, 4.55], [6.64, 0.05, 10.95], [3.66, 0.16, 3.37], [5.05, 4.62, 1.52], [8.32, 4.22, 7.51], [4.04, 2.59, 2.58], [1.39, 0.95, 7.63], [0.67, 10.06, 8.83], [1.85, 9.99, 6.54], [6.66, 3.65, 10.14], [8.78, 2.32, 9.15], [6.56, 9.16, 0.81], [1.33, 8.52, 10.87], [0.28, 8.38, 1.91], [5.26, 7.7, 7.83], [4.26, 10.2, 7.81], [9.19, 4.75, 10.39], [10.28, 9.52, 11.27], [4.9, 9.38, 2.84], [0.61, 1.5, 5.35], [10.7, 5.42, 7.36], [2.61, 3.11, 9.51], [8.54, 2.52, 0.25], [9.34, 7.09, 1.67], [5.12, 9.32, 10.04], [9.93, 2.15, 6.89], [7.08, 6.16, 0.8], [8.45, 6.76, 8.11], [7.82, 9.32, 9.79], [7.7, 1.95, 2.93], [1.47, 6.41, 6.16], [2.78, 4.96, 3.09]], "Si": [[0.74, 0.83, 1.2], [7.79, 4.91, 4.75], [5.83, 8.38, 2.01], [10.48, 1.08, 5.84], [7.91, 6.54, 2.18], [0.76, 10.86, 7.43], [0.32, 9.32, 0.59], [4.47, 8.78, 8.64], [8.49, 2.58, 7.56], [3.41, 10.52, 6.49], [3.58, 4.1, 2.06], [2.95, 1.62, 3.32], [2.72, 2.5, 11.0], [2.72, 3.98, 8.13], [9.03, 2.41, 3.69], [0.78, 6.17, 7.55], [5.44, 5.95, 0.64], [1.34, 8.65, 9.24], [4.79, 10.51, 4.0], [9.09, 5.63, 7.2], [2.02, 1.77, 6.21], [10.99, 6.84, 1.96], [8.25, 3.44, 10.31], [6.59, 9.84, 10.65]], "Sr": [[6.09, 2.25, 5.02], [9.15, 0.28, 10.62], [2.3, 6.09, 10.88], [0.73, 4.42, 4.52], [6.24, 2.21, 0.91], [10.6, 3.62, 0.83], [6.11, 5.45, 8.54], [9.25, 7.24, 10.35]]}}, "density": {"method": "The volume that VASP's r²SCAN+rVV10 gave after the learned potential's quench.", "known_error": "It was 4% from the measured density (root mean square) in 45 oxide glasses and dense films.", "g_per_cm3": 2.89}, "thermal_conductivity": {"method": "Calculated by the harmonic theory of Allen and Feldman, in r²SCAN+rVV10 without spin, by our plane-wave PAW DFT code. That relaxed the cell's atoms again at its volume, to 0.003 eV/Å, and found its force constants by perturbation theory, at 500 eV and Γ. They were interpolated to 4×4×4 wavevectors, with the long-ranged forces of the Born charges. A mode's diffusivity sums its couplings to the others by the heat flux, and we gave that sum's delta function a Gaussian's standard deviation of 1.3 meV, which is four spacings of the lower half of the modes. The modes have Bose–Einstein statistics, and the structure is frozen at every temperature. Anharmonicity, the long free paths of sound waves, any electrons' heat and a film's interfaces are left out.", "known_error": "It usually reads low, and it failed its check on films. For about 55 bulk oxide glasses at room temperature, it gave a median 0.8 of the measured value, and 0.65 to 1.1 for eight in ten. About a quarter of those were measured as diffusivities, which we multiplied by our own heat capacities. For 19 oxide and nitride films the median was 0.8 too, but that range was 0.5 to 1.6, and it predicted the changes between one laboratory's films no better than assuming none. In–Zn and In–Ga–Zn oxides read 0.45 to 0.75, and no oxide of Hf or Zr could be checked. Other temperatures are nearly unchecked, and the cold values can be much lower still, as Si₃N₄'s was at 100 K.", "at_300_k_w_per_m_k": 0.644, "along_x_y_and_z_at_300_k_w_per_m_k": [0.584, 0.695, 0.651], "by_temperature_w_per_m_k": {"100 K": 0.366, "150 K": 0.474, "200 K": 0.548, "250 K": 0.602, "300 K": 0.644, "400 K": 0.702, "500 K": 0.739, "600 K": 0.764}}, "dielectric_response": {"method": "Perturbation theory in r²SCAN+rVV10 by our DFT code, on a shifted 2×2×2 mesh, with the ions' part from the harmonic modes at Γ. One soft mode can dominate that part in a cell.", "known_error": "These weren't themselves checked against measurements. In 356 oxide cells both constants were a median 2% above those of a method in VASP, whose static constant erred by about 25% against measured oxides. That one was 1.6 to 1.8 times too high for five of nine films with much La or Zr, and only 0.4 to 0.6 of the four highest measured constants, those of Nb₂O₅, SrTa₂O₆, LaLuO₃ and a bismuth borate.", "electronic_dielectric_constant": 2.42, "static_dielectric_constant": 6.92, "mean_born_charges_e": {"K": 1.19, "O": -1.69, "Si": 3.07, "Sr": 2.4}}, "run_times": ["r²SCAN+rVV10 relaxation, perturbation theory with a field and Allen–Feldman sums in our DFT code (97 atoms): 458 s on 16 vCPUs (AMD EPYC)."]}